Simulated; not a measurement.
{"formula": "BaCa(CO3)2", "space_group": "P321", "property": "Pockels effect", "method": {"name": "r²SCAN perturbation theory for χ⁽²⁾, the Raman tensors, the Born charges and the vibrations at Γ, in a clamped cell at 0 K and at low optical frequency", "program": "The DFT code, with our own scripts for combining those by Veithen, Gonze and Ghosez's formula", "known_error": "In our tests on ten bulk crystals with gaps over 1.5 eV in r²SCAN, a main entry was typically 16% from the measured one and 0.6 to 1.3 times it, but three or four times off against films of AlN and GaN, and other entries were rougher."}, "notes": ["r is in Voigt's notation, with x along a and z along c. Symmetry gives the entries that aren't listed, and all change sign in the inverted crystal.", "Each largest value is over all polarisations of the light and directions of the field. The field's sense, which isn't given, is the one that makes r positive, and its parts' signs follow that.", "A field E changes the refractive index n by −n³rE/2.", "A direction in square brackets is a lattice vector's.", "The remaining notes are on the crystal's structure and ground state.", "The gap in r²SCAN is typically 20 to 30% too narrow, by our tests."], "structure": {"cell": {"a": 8.69, "c": 6.125}, "sites": [["Ba", "3e", 0.3122, 0, 0], ["Ca", "3f", 0.6387, 0, 0.5], ["C", "2c", 0, 0, 0.2656], ["C", "2d", "1/3", "2/3", 0.1833], ["C", "2d", "1/3", "2/3", 0.6439], ["O", "6g", 0.0051, 0.8547, 0.2593], ["O", "6g", 0.1791, 0.6539, 0.1807], ["O", "6g", 0.1902, 0.5139, 0.6401]], "relaxed_in": "r²SCAN", "starting_structure": "a measured one from the Crystallography Open Database"}, "values": {"largest_r_pm_per_V": 0.54, "largest_n3r_pm_per_V": 2.56, "largest_n3r_over_the_permittivity_along_the_field_pm_per_V": 0.33, "of_the_largest_r": {"light_polarised": "at θ = 76° from z and φ = −30° from x", "field": "along [110]", "electrons_part_pm_per_V": 0.28, "ions_part_pm_per_V": 0.26, "clamped_permittivity_along_the_field": 7.86, "vibrations_that_give_most": [{"frequency_cm-1": 147, "part_pm_per_V": 0.35, "kinetic_energy": "55% on O, 24% on Ca and 16% on Ba"}, {"frequency_cm-1": 178, "part_pm_per_V": -0.31, "kinetic_energy": "55% on Ca and 36% on O"}, {"frequency_cm-1": 224, "part_pm_per_V": -0.25, "kinetic_energy": "57% on O and 34% on Ca"}]}, "r_pm_per_V": {"r11": 0.51, "r41": -0.13}, "electrons_parts_pm_per_V": {"r11": 0.29, "r41": 0.0}, "ions_parts_pm_per_V": {"r11": 0.21, "r41": -0.13}, "refractive_indices_for_light_polarised": {"across c": 1.689, "along c": 1.542}}, "measured": ["Measured: refractive index 1.672 (paralstonite, at 589 nm, in the basal plane).", "Measured: refractive index 1.527 (paralstonite, at 589 nm, along c)."], "ground_state": {"method": "r²SCAN", "program": "dft", "energy_above_hull_meV_per_atom": 0, "magnetic_order": "none"}, "notes_on_the_results": {"notes": ["The electrons' response keeps r²SCAN's own gap, which is about 4.8 eV on its k-mesh, though a mesh can miss the band edges. The cell is clamped, as above its acoustic resonances, so the part that a piezoelectric strain adds is left out.", "An assumed error of 0.06 eV/Å² in the force constants could change the largest r by about 0.06 pm/V.", "The product n³r is largest for about the same light and field as r.", "The ratio of n³r to the clamped permittivity along the field is largest for about the same light and field as r."]}, "run_times": {"this_property": ["r²SCAN DFPT Raman tensors and χ⁽²⁾ with their ground state (30 atoms, 12 k-points, 36-point k-mesh for the density and further k-points of its own for the field's response): 69 s on 16 vCPUs (AMD EPYC).", "r²SCAN DFPT Γ-point phonons, permittivity and Born charges with their ground state (30 atoms, 36 k-points, further k-points of its own for the field's response): 93 s on 16 vCPUs (AMD EPYC).", "Together these used 43 vCPU-minutes."]}}